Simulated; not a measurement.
{"formula": "SrRhGeN", "space_group": "P4/nmm", "property": "band gap", "method": {"name": "HSE06, without phonons or spin–orbit coupling", "program": "dft", "known_error": "In our tests HSE06 closed several narrow gaps, of up to 0.3 eV, and an optical one of 0.75 eV. A zero can also be false where the real crystal has a lower symmetry."}, "notes": ["The calculation keeps the crystal's symmetry, so it could miss a gap that needs orbitals or charges to order, or atoms to pair."], "values": {"band_gap_eV": 0.0}, "structure": {"origin_choice": 2, "cell": {"a": 4.023, "c": 8.781}, "sites": [["Sr", "2c", 0.25, 0.25, 0.3561], ["Rh", "2a", 0.75, 0.25, 0], ["Ge", "2c", 0.25, 0.25, 0.8472], ["N", "2c", 0.25, 0.25, 0.6418]], "relaxed_in": "r²SCAN", "starting_structure": "a calculated one from the Alexandria database"}, "ground_state": {"method": "r²SCAN", "program": "dft", "energy_above_hull_meV_per_atom": 0, "band_gap_eV": 0.0, "magnetic_order": "none"}, "run_times": {"this_property": ["HSE06 single point with band energies (8 atoms, 147 k-points, bands at 7 k-points): 20 s on 16 vCPUs (AMD EPYC).", "HSE06 single point (8 atoms, 147 k-points): 18 s on 16 vCPUs (AMD EPYC).", "Together these used 10 vCPU-minutes."]}}